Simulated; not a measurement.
{"title": "H₂Se(g) → SeH* + H*, at two bonded surface atoms (bare Al and bare As) on AlAs(110)", "sort": "dissociative adsorption", "process": "epitaxy on AlAs from the vapour, or its doping, pretreatment or contamination", "equation": "H₂Se(g) → SeH* + H*", "surface": "AlAs(110): unreconstructed, and the face of cleavage rather than the usual one of growth. It is clean. The site is two bonded surface atoms (Al and As), which are bare. In the equation, * marks a group on the surface.", "molecules": ["hydrogen selenide"], "series": [{"series": "dissociative adsorption, as the reaction changes (crystal: AlAs; face: (110); cover of the other sites: none; at two bonded surface atoms (bare Al and bare As))", "what_changes": "the reaction", "here": "H₂Se(g) → SeH* + H*"}, {"series": "dissociative adsorption, as the crystal changes (reaction: H₂Se(g) → SeH* + H*; face: (110); cover of the other sites: none; site: two bonded surface atoms)", "what_changes": "the crystal", "here": "AlAs, at two bonded surface atoms (bare Al and bare As)"}], "method": {"slab": "The slab has 5 atomic layers, and was built at the bulk's r²SCAN+rVV10 lattice constants. Its lowest layer is held, as is the underside's ending of H. The top's reconstruction and cover were chosen, and weren't tested against others. For this record DFT relaxed all but the 24 held atoms of the slab's 72 (Al₃₀As₃₀H₁₂), in a periodic cell of 12.02 by 11.33 Å at 90° (1.36 nm²) that is 25 Å high. Any DFT that went into making the slab beforehand, as for its lattice constants, was done in our DFT code, another plane-wave PAW code.", "dft": "Plane-wave PAW DFT in VASP 6.6.1, with a cutoff of 500 eV, a 2×2 mesh of k-points shifted from Γ by 0.5 and 0.5 of a step, Gaussian smearing of 0.02 eV and a dipole correction. Each gas is one molecule in a box, at the same cutoff. The PAW datasets are VASP's Al, As_d, H_GW and Se_GW, whose projectors are applied in real space on slabs. Structures were converged on r²SCAN+rVV10's own forces, to 0.03 eV/Å unless a doubt says otherwise, by our optimiser, in which a learned potential only chooses the next point. Each energy is then a single point from a fresh start, with its total moment held at a whole number. Where a closed shell on a slab had orbitals that polarise easily, or a narrow gap, a start with opposed moments was tried too, and a triplet if that won, if the gap was narrow or, in r²SCAN+rVV10, if one atom had filled and empty levels close together. A molecule with a small gap was tried at other total moments. Other methods began from r²SCAN+rVV10's moments, and on a slab kept an open shell's total. The lowest state is given, and that search can miss a lower one. The values in HSE06-D3(BJ), rev-vdW-DF2 and RPBE are such single points on r²SCAN+rVV10's structures, and not those methods' own minima or saddles. RPBE has no dispersion term, so can put a state that dispersion binds, as it does a large adsorbed molecule, far too high. Short launches in RPBE start each run, seed its spins, and print the charges of r²SCAN+rVV10's orbitals, which they then hold still. Their energies and forces, of which VASP can warn, aren't used.", "search": "Paths were searched with the potential PET-MAD (PET-MAD-S 1.6, learned from r²SCAN without spin), with D3(BJ) added. From 2 choices of reacting atoms it relaxed 98 poses with the bonds half made, tried to climb from 16 of them to saddles, and drove the bonds from 10 other starts, and found 10 paths, repeats included. The choices were of these sorts: SeH goes to the Al atom and H to the As atom; SeH goes to the As atom and H to the Al atom. 3 of the lowest paths were then tried in DFT. The record gives one that runs downhill from the gas if there is one, and otherwise the lowest, preferring those without side reactions. Each saddle has a negative curvature in DFT, and was followed down on both sides. A lower path, or another reaction altogether, may exist. Any barrier between the gas and the path's start wasn't searched for in DFT.", "zero_point_terms": "They are harmonic, from the vibrations of 9 atoms at and around the reacting bonds, with all the others held. Each is for r²SCAN+rVV10's own states, and needn't suit a method whose value is between others. DFT's are from central differences of 0.03 Å, which soften the turning of an X–H, so that a free H₂'s or HF's reads up to about 200i cm⁻¹. "}, "known_errors": ["This sort of step missed our check against measurements. Against 3 measured activation energies of hydrides' and HCl's sticking on Si(001) and Ge(001), with zero-point terms added and the lowest of our mechanisms for each, r²SCAN+rVV10 was off by 0.33 eV on average (98% of their mean size), and too low in each. On the same structures the error was 0.26 eV (77%) in HSE06-D3(BJ), 0.21 eV (62%) in rev-vdW-DF2, 0.19 eV (57%) in RPBE. An apparent activation energy of sticking is only a rough measure of the saddle's energy from the gas. These checks, and any counts of repeated searches, are from calculations in our DFT code, another code. On our DFT code's structures for 81 cases, VASP's barriers and energies differed from that code's by a mean 0.016 eV in r²SCAN+rVV10 (1.4% of their mean size), by 0.009 eV or less in HSE06-D3(BJ) and RPBE (under 1%), and by 0.031 eV in rev-vdW-DF2 (3%). In the 38 quickest of 64 cases that were repeated whole, r²SCAN+rVV10's values differed by a median 0.013 eV (1%). But three of those searches ended with another path or site, and had values up to fourfold, or 1.5 eV, apart.", "In 94 random steps of this kind, a second search with two to four times the tries found a path more than 0.1 eV lower, or one with no barrier, in 6, where barriers averaged 1.0 eV. Six slower ones hadn't ended, and neither search can find a mechanism that wasn't among its routes.", "In our DFT code, a finer k-mesh moved barriers and reaction energies by under 0.01 eV on average (under 1%), and by 0.17 eV at most.", "Energies are electronic ones, extrapolated to no smearing, with no zero-point, thermal or entropy terms and no spin–orbit coupling. They hold for this slab and coverage, and the slab's size wasn't varied for this case."], "reacting_bonds": {"site_and_mechanism": "SeH goes to the Al atom and H to the As atom", "bonds_to_form": ["Se73–Al8", "H74–As4"], "bonds_to_break": ["Se73–H74"]}, "outcome": "One saddle was found on the path.", "values": [{"quantity": "barrier", "definition": "The energy of the saddle less that of the adsorbed complex. The path itself starts 0.08 eV above the latter, and no barrier between those two was calculated.", "eV": {"r²SCAN+rVV10": 0.72, "HSE06-D3(BJ)": 0.78, "rev-vdW-DF2": 0.71, "RPBE": 0.67}, "agreement": "The slab's 3 methods with dispersion span 0.07 eV, or 10% of r²SCAN+rVV10's value.", "zero_point_term_to_add_eV": {"r²SCAN+rVV10": -0.07}}, {"quantity": "saddle's energy from the gas", "definition": "The energy of the saddle less that of the reactants apart. It's negative where the saddle lies below the gas's level.", "eV": {"r²SCAN+rVV10": -0.36, "HSE06-D3(BJ)": -0.44, "rev-vdW-DF2": -0.3, "RPBE": 0.2}, "agreement": "The slab's 3 methods with dispersion agree on the sign, and span 0.14 eV, or 39% of r²SCAN+rVV10's value. RPBE, without dispersion, has the opposite sign to r²SCAN+rVV10.", "zero_point_term_to_add_eV": {"r²SCAN+rVV10": -0.03}}, {"quantity": "reverse barrier", "definition": "The energy of the saddle less that of the path's end.", "eV": {"r²SCAN+rVV10": 1.01, "HSE06-D3(BJ)": 1.09, "rev-vdW-DF2": 0.96, "RPBE": 0.98}, "agreement": "The slab's 3 methods with dispersion span 0.13 eV, or 13% of r²SCAN+rVV10's value.", "zero_point_term_to_add_eV": {"r²SCAN+rVV10": -0.08}}, {"quantity": "adsorption energy", "definition": "The energy of the adsorbed complex less that of the reactants apart. It's negative where the gas binds, before it reacts. Only places near the reacting sites were searched.", "eV": {"r²SCAN+rVV10": -1.09, "HSE06-D3(BJ)": -1.22, "rev-vdW-DF2": -1.01, "RPBE": -0.47}, "agreement": "The slab's 3 methods with dispersion agree on the sign, and span 0.21 eV, or 19% of r²SCAN+rVV10's value. RPBE, without dispersion, has the same sign as r²SCAN+rVV10.", "zero_point_term_to_add_eV": {"r²SCAN+rVV10": 0.05}}, {"quantity": "reaction energy", "definition": "The energy of the path's end less that of the reactants apart. It's negative where the step releases energy. The product is the minimum in which this path ends, and may not be the lowest.", "eV": {"r²SCAN+rVV10": -1.38, "HSE06-D3(BJ)": -1.53, "rev-vdW-DF2": -1.27, "RPBE": -0.78}, "agreement": "The slab's 3 methods with dispersion agree on the sign, and span 0.26 eV, or 19% of r²SCAN+rVV10's value. RPBE, without dispersion, has the same sign as r²SCAN+rVV10.", "zero_point_term_to_add_eV": {"r²SCAN+rVV10": 0.05}}], "rate_constants": {"about": "log₁₀ of rates in s⁻¹ over one saddle at one site, by harmonic transition-state theory. Each takes its method's energies, and r²SCAN+rVV10's quantum vibrations of the atoms that the zero-point terms cover, with those under 50 cm⁻¹ raised to that. The spread is that of the methods with dispersion. It isn't the whole error, since tunnelling, other paths, anharmonic motion and the other atoms' entropy are left out. None is given where a barrier is too low for the theory, or from a molecule that the method binds by under 3kT. They haven't been checked against measurements, and aren't rates of growth or etching.", "tables": [{"of": "From the gas over the saddle. It's for a free site and an ideal gas at 1 Torr, and holds while adsorbed molecules mostly desorb again. None is given where they would mostly fill the site.", "rates": [{"celsius": 400, "log10_per_second": {"r²SCAN+rVV10": null, "HSE06-D3(BJ)": null, "rev-vdW-DF2": 4.4, "RPBE": 0.6}}, {"celsius": 550, "log10_per_second": {"r²SCAN+rVV10": 4.5, "HSE06-D3(BJ)": null, "rev-vdW-DF2": 4.1, "RPBE": 1.0}}, {"celsius": 700, "log10_per_second": {"r²SCAN+rVV10": 4.2, "HSE06-D3(BJ)": 4.6, "rev-vdW-DF2": 3.9, "RPBE": 1.3}, "spread_in_decades": 0.7}]}, {"of": "From the adsorbed complex over the saddle. The molecule can desorb instead, so this doesn't rank gases by how readily they react.", "rates": [{"celsius": 400, "log10_per_second": {"r²SCAN+rVV10": 8.0, "HSE06-D3(BJ)": 7.5, "rev-vdW-DF2": 8.1, "RPBE": 8.4}, "spread_in_decades": 0.6}, {"celsius": 550, "log10_per_second": {"r²SCAN+rVV10": 8.9, "HSE06-D3(BJ)": 8.6, "rev-vdW-DF2": 9.0, "RPBE": 9.3}, "spread_in_decades": 0.4}, {"celsius": 700, "log10_per_second": {"r²SCAN+rVV10": 9.6, "HSE06-D3(BJ)": 9.3, "rev-vdW-DF2": 9.7, "RPBE": 9.9}, "spread_in_decades": 0.4}]}, {"of": "Backwards from the path's end over the saddle.", "rates": [{"celsius": 400, "log10_per_second": {"r²SCAN+rVV10": 5.6, "HSE06-D3(BJ)": 5.0, "rev-vdW-DF2": 6.0, "RPBE": 5.8}, "spread_in_decades": 1.0}, {"celsius": 550, "log10_per_second": {"r²SCAN+rVV10": 6.9, "HSE06-D3(BJ)": 6.4, "rev-vdW-DF2": 7.3, "RPBE": 7.1}, "spread_in_decades": 0.9}, {"celsius": 700, "log10_per_second": {"r²SCAN+rVV10": 7.8, "HSE06-D3(BJ)": 7.4, "rev-vdW-DF2": 8.1, "RPBE": 8.0}, "spread_in_decades": 0.7}]}]}, "notes": ["HSE06-D3(BJ)'s exact exchange is on VASP's coarser grid (PRECFOCK = Fast). "], "states": {"about": "All of these are r²SCAN+rVV10's, unless a key names another method. An atom's number is its place in the cell, and a bonded neighbour is any atom within about 1.3 times the sum of the covalent radii, which at a saddle can be a mere contact. Energies count from the surface before the step, with any arriving gas far away. An imaginary wavenumber is from DFT's curvature along a direction that the optimiser's model gave, so its size is roughly a lower limit. Stiff vibrations are the harmonic ones above 1300 cm⁻¹, of the atoms around the reacting bonds alone. A slab's gap and edges are those of the whole thin slab at its k-points, surface states and underside included, so they aren't the material's own. Those points omit Γ, so they can overstate even the slab's gap, and serve only to compare states. Where a molecule has no bound empty level, its LUMO is a state of its box. The dipole is the whole cell's, and is positive where its positive end is on top. Bader's charges are from VASP's smooth valence density, in basins that critic2 found, and in tests lay up to 0.23 e from those of our DFT code (about 6% of Si's, and 10% of H's). ", "in_order": [{"state": "the surface before the step", "is": "a minimum", "bonded_neighbours_Å": {"As4": "Al7 2.41, Al8 2.41, Al16 2.46", "Al8": "As5 2.41, As4 2.41, As20 2.41"}, "bader_charges_e": {"As4": -1.83, "Al8": 1.87}, "gap_eV": {"r²SCAN+rVV10": 1.85, "HSE06-D3(BJ)": 2.2}, "band_edges_from_the_vacuum_eV": {"r²SCAN+rVV10": {"highest_filled": -5.81, "lowest_empty": -3.96}, "HSE06-D3(BJ)": {"highest_filled": -6.0, "lowest_empty": -3.8}}, "dipole_e_Å": 0.06}, {"state": "the arriving gas", "is": "a molecule of H₂Se", "lengths_Å": {"Se73–H74": 1.47}, "stiff_vibrations_per_cm": [2451, 2458], "bonded_neighbours_Å": {"Se73": "H74 1.47, H75 1.47", "H74": "Se73 1.47"}, "bader_charges_e": {"Se73": 0.13, "H74": -0.07}, "homo_lumo_gap_eV": {"r²SCAN+rVV10": 5.6, "HSE06-D3(BJ)": 5.86}}, {"state": "the adsorbed complex", "is": "a minimum off the path, the lowest that was found with the gas whole, which may lie at another site", "energy_eV": -1.09, "lengths_Å": {"Se73–H74": 1.51, "Se73–Al8": 2.56, "H74–As11": 2.43}, "stiff_vibrations_per_cm": [1910, 1998], "bonded_neighbours_Å": {"Al8": "As20 2.45, As5 2.45, As4 2.45, Se73 2.56", "As11": "Al2 2.41, Al3 2.42, Al23 2.48", "Se73": "H75 1.51, H74 1.51, Al8 2.56", "H74": "Se73 1.51"}, "bader_charges_e": {"Al8": 1.97, "As11": -1.83, "Se73": -0.14, "H74": 0.02, "sum over the atoms from the gas": -0.11}, "gap_eV": {"r²SCAN+rVV10": 1.88, "HSE06-D3(BJ)": 2.24}, "dipole_e_Å": 0.25}, {"state": "the path's start", "is": "a minimum", "energy_eV": -1.01, "lengths_Å": {"Se73–Al8": 2.6, "H74–As4": 3.33, "Se73–H74": 1.47}}, {"state": "the saddle", "is": "a saddle", "energy_eV": -0.36, "lengths_Å": {"Se73–Al8": 2.47, "H74–As4": 1.74, "Se73–H74": 1.93}, "angles_deg": {"H74–Se73–Al8": 65, "Se73–H74–As4": 136}, "imaginary_wavenumber_per_cm": 682, "stiff_vibrations_per_cm": [2363], "bonded_neighbours_Å": {"As4": "H74 1.74, Al7 2.41, Al16 2.45, Al8 2.48", "Al8": "As20 2.43, As5 2.44, As4 2.48, Se73 2.47", "Se73": "H75 1.48, Al8 2.47", "H74": "As4 1.74"}, "bader_charges_e": {"As4": -1.61, "Al8": 2.01, "Se73": -0.4, "H74": 0.07, "sum over the atoms from the gas": -0.39}, "gap_eV": {"r²SCAN+rVV10": 1.91, "HSE06-D3(BJ)": 2.26}, "dipole_e_Å": 0.08}, {"state": "the path's end", "is": "a minimum", "energy_eV": -1.38, "lengths_Å": {"Se73–Al8": 2.34, "H74–As4": 1.51, "Se73–H74": 4.19}, "stiff_vibrations_per_cm": [2193, 2333], "bonded_neighbours_Å": {"As4": "H74 1.51, Al7 2.43, Al16 2.47, Al8 2.54", "Al8": "Se73 2.34, As5 2.44, As20 2.48, As4 2.54", "Se73": "H75 1.48, Al8 2.34", "H74": "As4 1.51"}, "bader_charges_e": {"As4": -1.16, "Al8": 2.04, "Se73": -0.66, "H74": -0.19, "sum over the atoms from the gas": -0.91}, "gap_eV": {"r²SCAN+rVV10": 1.72, "HSE06-D3(BJ)": 2.18}, "dipole_e_Å": -0.1}]}, "structures": {"about": "Positions in Å of the reacting groups and the atoms that hold them, with the vacuum along +z. The slab is periodic in its plane, so two bonded atoms may be printed a cell apart. The minima and saddles are r²SCAN+rVV10's.", "the path's start": "As4 2.01 4.02 15.50; As5 6.00 4.02 15.51; Al7 0.01 5.16 14.84; Al8 4.01 5.38 15.11; Al16 2.00 2.80 13.39; As20 4.01 7.00 13.28; Se73 4.03 6.97 17.17; H74 2.92 6.24 17.81; H75 3.06 8.00 16.58", "the saddle": "As4 2.01 4.16 15.26; As5 6.00 4.00 15.49; Al7 -0.09 5.24 14.81; Al8 4.10 5.48 15.13; Al16 2.01 2.67 13.32; As20 4.03 7.06 13.29; Se73 3.67 6.14 17.47; H74 2.59 4.68 16.81; H75 2.56 7.04 17.11", "the path's end": "As4 2.04 4.28 15.14; As5 6.03 3.95 15.53; Al7 -0.16 5.25 14.83; Al8 4.21 5.58 15.39; Al16 2.01 2.72 13.23; As20 4.02 6.98 13.35; Se73 4.14 6.66 17.46; H74 1.87 3.34 16.31; H75 3.14 7.65 17.00"}, "run_times": ["relaxations with the learned potential PET-MAD and D3(BJ) (72 atoms): 24 s on 8 vCPUs (AMD EPYC).", "search for the step's paths with the learned potential PET-MAD and D3(BJ) (75 atoms): 544 s on 16 vCPUs (Intel Xeon).", "r²SCAN+rVV10 relaxation in VASP, with the learned potential PET-MAD choosing the steps, 4 runs (72 to 75 atoms): 433 to 864 s each on 32 vCPUs (AMD EPYC).", "r²SCAN+rVV10 single point in VASP, after a rough start in RPBE, 7 runs (72 to 75 atoms): 339 to 1,685 s each on 32 vCPUs (AMD EPYC, Intel Xeon).", "r²SCAN+rVV10 relaxation of a molecule in VASP, with the learned potential PET-MAD choosing the steps (3 atoms): 153 s on 8 vCPUs (AMD EPYC).", "r²SCAN+rVV10 single point of a molecule in VASP, after a rough start in RPBE (3 atoms): 116 s on 8 vCPUs (AMD EPYC).", "r²SCAN+rVV10 search for saddles and their ends in VASP, with the learned potential PET-MAD choosing the steps (75 atoms): 6,300 s on 32 vCPUs (AMD EPYC).", "rev-vdW-DF2 single point of a molecule in VASP, after a rough start in RPBE (3 atoms): 42 s on 8 vCPUs (AMD EPYC).", "RPBE single point of a molecule in VASP, after a rough start in RPBE (3 atoms): 20 s on 8 vCPUs (AMD EPYC).", "HSE06-D3(BJ) single point of a molecule in VASP, after a rough start in RPBE (3 atoms): 28 s on 8 vCPUs (AMD EPYC).", "rev-vdW-DF2 single point in VASP, after a rough start in RPBE, 4 runs (72 to 75 atoms): 516 to 1,067 s each on 32 vCPUs (AMD EPYC).", "RPBE single point in VASP, after a rough start in RPBE, 4 runs (72 to 75 atoms): 361 to 592 s each on 32 vCPUs (AMD EPYC).", "HSE06-D3(BJ) single point in VASP, after a rough start in RPBE, 4 runs (72 to 75 atoms): 2,135 to 4,472 s each on 32 vCPUs (AMD EPYC).", "r²SCAN+rVV10 force constants by finite differences in VASP, 4 runs (72 to 75 atoms): 4,605 to 7,722 s each on 32 vCPUs (AMD EPYC, Intel Xeon).", "r²SCAN+rVV10 force constants by finite differences in VASP (3 atoms): 504 s on 8 vCPUs (AMD EPYC)."]}